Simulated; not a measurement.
{"formula": "Ba2SnGe", "space_group": "Amm2", "property": "optical response and colour of a metal", "method": {"name": "r²SCAN", "program": "dft", "known_error": "In our tests on 21 metals, its reflectance near 633 nm missed the measured one by 4 percentage points in the median, but by 19 to 28 in copper, TiN and AuAl₂, and in an earlier test by 38 in VN."}, "notes": ["The spectrum is that of independent particles, without local fields or spin–orbit coupling. The free electrons' damping isn't calculated, but taken as 0.1 eV. The transitions between bands are smeared by 0.1 eV, and their lifetimes, which would smooth peaks and dips, are left out.", "A reflectance is a flat surface's at normal incidence, and the colour is that of its mirror reflection in daylight. They and ε are means over polarisations. The film is free-standing and has that mean ε, and the sunlight is AM1.5G. The sphere is far smaller than the wavelength, and a value for a range is a mean over photon energy.", "The lowest plasmon is taken as the first energy at which ε₁ rises through zero with an ε₂ under 2, or under 5 if that zero is sharp. The strongest peak of energy loss can lie far higher. Over 8 eV ε₁ often grazes zero, so the plasmon can be many eV wide, and another zero could have counted. Its energy hasn't been tested against measurement."], "structure": {"cell": {"a": 4.515, "b": 5.252, "c": 12.342}, "sites": [["Ba", "2a", 0, 0, 0], ["Ba", "2b", 0.5, 0, 0.2725], ["Sn", "2a", 0, 0, 0.7005], ["Ge", "2b", 0.5, 0, 0.5632]], "relaxed_in": "r²SCAN", "starting_structure": "a calculated one from the Open Quantum Materials Database"}, "values": {"unscreened_plasma_energy_of_free_electrons_eV": 1.73, "least_unscreened_plasma_energy_over_polarisations_eV": 0.81, "polarisation_of_plasmon_and_onset": "along a", "lowest_plasmon_eV": 10.06, "interband_onset_eV": null, "reflectance_percent": {"450 nm": 47, "550 nm": 41, "633 nm": 42, "650 nm": 41}, "permittivity_at_633_nm": {"ε1": 10, "ε2": 15}, "interband_ε2": {"0.5 eV": 15, "0.75 eV": 18, "1 eV": 6.9, "1.25 eV": 5.0, "1.5 eV": 6.2, "2 eV": 15, "3 eV": 14, "5 eV": 5.4}, "colour_CIELAB": {"L*": 70, "a*": 2, "b*": -5, "C*": 6}, "sunlight_absorbed_by_an_opaque_piece_percent": 60, "daylight_through_a_10_nm_film_percent": 32, "width_of_hyperbolic_range_eV": 0.0, "absorption_of_a_small_sphere_in_water_um2_per_um3": {"400 to 700 nm": 12, "700 to 1350 nm": 4.5}, "mean_interband_ε2_from_800_to_2500_nm": 9.6}, "ground_state": {"method": "r²SCAN", "program": "dft", "energy_above_hull_meV_per_atom": 17, "magnetic_order": "none"}, "notes_on_the_results": {"notes": ["The free electrons' plasma energy is 1.73 eV (2.3 along a, 1.7 along b and 0.8 along c). The plasmon is given for light polarised along a, where the crystal conducts best. That polarisation's ε₁ first rises through zero at 0.43 eV, but with an ε₂ of 24 that is too damped to count as a plasmon. The lowest zero that is sharp, or has little loss, is the plasmon at 10.06 eV.", "Up to 8 eV, the mean ε₂ of the transitions between bands has local peaks of 18 at 0.7 eV, 15 at 2.0 eV and 16 at 2.8 eV. For light polarised along a, the ε₂ of the transitions between bands is already over 1 at 0.3 eV, the lowest energy that is looked at, so no onset is given. A clear window, in which it stays under 1 just above the plasmon, is looked for only where the plasmon lies under 5 eV.", "At 633 nm, by axis, ε is 11 + 25i along a, 7.4 + 8.5i along b and 12 + 11i along c. Depending on the polarisation, it reflects 53% along a, 33% along b and 39% along c, a contrast of 20 points.", "Between 0.5 and 5 eV, a small sphere of it in water absorbs with its most prominent peak at 0.99 eV, where its cross-section for each volume is 6.1 μm² per μm³ and ε is −0.42 + 7.8i for the polarisation that absorbs most. By 5 eV that cross-section has risen further, to 91. The sphere's plasmon needs ε₁ near −3.5 and a small ε₂.", "From 2.79 eV to 4.25 eV, ε₁ is negative for one polarisation and positive for another, and that is the widest of several such stretches. But to count as hyperbolic it has to be larger in size than ε₂ in both, and no such range is 0.05 eV wide. Within that stretch it comes nearest at 3.02 eV, where ε is −4.1 + 13i along a, 4.2 + 13i along b and 3.2 + 16i along c."]}, "run_times": {"this_property": ["r²SCAN single point with independent-particle optics (4 atoms, 384 k-points, 75 bands, k·p interpolation between the k-points): 71 s on 4 vCPUs (AMD EPYC)."]}}